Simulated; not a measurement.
{"material": "Al₃Sc(111) on V-ended VB₂(0001) (aluminium diboride structure)", "family": "metal films on borides", "design": {"metal": "Al3Sc(111)", "substrate": "VB2(0001):V"}, "interface": "Al₃Sc(111) on V-ended VB₂(0001) (aluminium diboride structure)", "metal_structure": "L1₂", "model": "A clean film on a clean face, at 0 K. It is strained to a common cell with at least six of its atoms to a layer, and never to a smaller one or a multiple of that, even where the two lattices match, so it usually meets the face at many different sites. The work of adhesion is the work to part them, or twice the metal's surface energy if that is less. The contact angle follows from it by the Young–Dupré equation.", "method": "r²SCAN+rVV10 with PAW at 450 eV, in the DFT code. The learned potential PET-MAD searched for the face's reconstruction and the film's placing, and DFT relaxed the lowest that it found, with the ceramic's lower half held and the film's outer layers rigid. There is no dipole correction. Each material's crystal and surface energy, and an insulator's band edges, were calculated once beforehand, and aren't among this design's timed runs.", "check_against_measurements": {"summary": "The work of adhesion was compared with published wetting, mostly read at second hand (Samsonov 1973, Passerone 2006 and 2007, and others). Nearly all is of liquid drops, whose works were divided by 0.78, the median ratio of the liquids' measured tensions to the calculated surface energies. On 18 pairs, changes were 1.21 J/m² off, against 1.36 for predicting none. All 18 were calculated to wet fully, though 13 were measured at over 90°, perhaps on oxidised faces. Each value is then twice the metal's surface energy, whatever the substrate. With one disputed pair, Cu on TiB₂, the method is no better than predicting no change. The height is unchecked. Those pairs are all on TiB₂, ZrB₂ and HfB₂, so the other borides are unchecked, as are films of Sb, Bi and compounds.", "properties": {"work of adhesion": {"bar": "missed, with an error in a change of 1.21 J/m² where at most 0.45 was allowed, and 55% of signs right where 80% were needed", "least_change_taken_as_resolved": "1.3 J/m²"}}}, "warnings": ["To fit the cell, the film is strained by over 7% in one direction, far more than a thick film would hold. The work to part is that strained film's, while the metal's surface energy, which sets the contact angle and caps the work of adhesion, is the unstrained one.", "The film is perfectly ordered, and none of its elements is let gather at a face. Its contact angle is only formal."], "work_of_adhesion_J_per_m2": 3.0, "work_to_part_J_per_m2": 4.02, "work_to_part_before_sides_relax_J_per_m2": 4.36, "work_to_part_by_PET_MAD_J_per_m2": 3.92, "given_back_as_sides_relax_J_per_m2": {"film": 0.23, "ceramic": 0.12}, "contact_angle_degrees": 0, "metal_surface_energy_J_per_m2": 1.5, "ceramic_surface_energy_mean_of_both_faces_J_per_m2": 3.79, "first_layer_above_highest_ceramic_atom_angstrom": 2.17, "first_layer_to_nearest_ceramic_atom": {"Al–B": {"least_angstrom": 3.54, "mean_angstrom": 3.63, "film_atoms": 12, "film_atoms_near_the_least": 12, "near_means_within_angstrom": 0.35}, "Al–V": {"least_angstrom": 2.48, "mean_angstrom": 2.57, "film_atoms": 12, "film_atoms_near_the_least": 12, "near_means_within_angstrom": 0.35}, "Sc–B": {"least_angstrom": 3.82, "mean_angstrom": 3.87, "film_atoms": 4, "film_atoms_near_the_least": 4, "near_means_within_angstrom": 0.35}, "Sc–V": {"least_angstrom": 2.61, "mean_angstrom": 2.74, "film_atoms": 4, "film_atoms_near_the_least": 4, "near_means_within_angstrom": 0.35}}, "in_the_top_angstrom_of_a_cell_of_the_bare_face": "1 V", "area_angstrom2": 115.6, "film_principal_strains": [0.0788, -0.0704], "angle_as_laid_between_film_shortest_in_plane_bond_and_face_shortest_repeat_degrees": 12.2, "k_mesh": [3, 3, 1], "crystals": ["Al₃Sc is indexed in Pm-3m, with a = 4.079 Å, as DFT relaxed it. It started from the Materials Project's entry mp-2121, which PET-MAD relaxed first."], "structure_relaxed_by_PET_MAD": {"cell_angstrom": [[-10.442, -2.584, 0.0], [2.983, -10.335, 0.0], [0.0, 0.0, 27.838]], "elements": ["B", "B", "B", "B", "B", "B", "B", "B", "B", "B", "B", "B", "B", "B", "B", "B", "B", "B", "B", "B", "B", "B", "B", "B", "B", "B", "B", "B", "B", "B", "V", "V", "V", "V", "V", "V", "V", "V", "V", "V", "V", "V", "V", "V", "V", "B", "B", "B", "B", "B", "B", "B", "B", "B", "B", "B", "B", "B", "B", "B", "B", "B", "B", "B", "B", "B", "B", "B", "B", "B", "B", "B", "B", "B", "B", "V", "V", "V", "V", "V", "V", "V", "V", "V", "V", "V", "V", "V", "V", "V", "B", "B", "B", "B", "B", "B", "B", "B", "B", "B", "B", "B", "B", "B", "B", "B", "B", "B", "B", "B", "B", "B", "B", "B", "B", "B", "B", "B", "B", "B", "V", "V", "V", "V", "V", "V", "V", "V", "V", "V", "V", "V", "V", "V", "V", "Al", "Al", "Al", "Al", "Al", "Al", "Al", "Al", "Al", "Al", "Al", "Al", "Sc", "Sc", "Sc", "Sc", "Al", "Al", "Al", "Al", "Al", "Al", "Al", "Al", "Al", "Al", "Al", "Al", "Sc", "Sc", "Sc", "Sc", "Al", "Al", "Al", "Al", "Al", "Al", "Al", "Al", "Al", "Al", "Al", "Al", "Sc", "Sc", "Sc", "Sc", "Al", "Al", "Al", "Al", "Al", "Al", "Al", "Al", "Al", "Al", "Al", "Al", "Sc", "Sc", "Sc", "Sc"], "positions_angstrom": [[-5.967, -8.612, 5.5], [-7.458, -6.028, 5.5], [-8.95, -3.444, 5.5], [-2.983, -8.612, 5.5], [-4.475, -6.028, 5.5], [-5.967, -3.444, 5.5], [-4.475, -11.196, 5.5], [0.0, -8.612, 5.5], [-1.492, -6.028, 5.5], [-2.983, -3.444, 5.5], [-1.492, -11.196, 5.5], [1.492, -6.028, 5.5], [0.0, -3.444, 5.5], [-1.492, -0.861, 5.5], [-7.458, -11.196, 5.5], [-4.475, -9.473, 5.5], [-5.967, -6.889, 5.5], [-7.458, -4.306, 5.5], [-1.492, -9.473, 5.5], [-2.983, -6.889, 5.5], [-4.475, -4.306, 5.5], [-5.967, -1.722, 5.5], [1.492, -9.473, 5.5], [0.0, -6.889, 5.5], [-1.492, -4.306, 5.5], [-2.983, -1.722, 5.5], [-7.458, -9.473, 5.5], [-8.95, -6.889, 5.5], [0.0, -1.722, 5.5], [-5.967, -12.057, 5.5], [-5.967, -10.335, 7.028], [-7.459, -7.751, 7.028], [-8.95, -5.167, 7.028], [-2.984, -10.335, 7.028], [-4.475, -7.751, 7.028], [-5.967, -5.167, 7.028], [-7.459, -2.584, 7.028], [-0.0, -10.335, 7.028], [-1.492, -7.751, 7.028], [-2.984, -5.167, 7.028], [-4.475, -2.584, 7.028], [1.492, -7.751, 7.028], [-0.0, -5.167, 7.028], [-1.492, -2.584, 7.028], [2.983, -10.335, 7.028], [-5.967, -8.612, 8.507], [-7.459, -6.029, 8.507], [-8.95, -3.445, 8.507], [-2.983, -8.612, 8.507], [-4.475, -6.029, 8.507], [-5.967, -3.445, 8.507], [-4.475, -11.196, 8.507], [-0.0, -8.612, 8.507], [-1.492, -6.029, 8.507], [-2.983, -3.445, 8.507], [-1.492, -11.196, 8.507], [1.492, -6.029, 8.507], [-0.0, -3.445, 8.507], [-1.492, -0.861, 8.507], [-7.459, -11.196, 8.507], [-4.475, -9.474, 8.507], [-5.967, -6.89, 8.507], [-7.459, -4.306, 8.507], [-1.492, -9.474, 8.507], [-2.983, -6.89, 8.507], [-4.475, -4.306, 8.507], [-5.967, -1.722, 8.507], [1.492, -9.474, 8.507], [-0.0, -6.89, 8.507], [-1.492, -4.306, 8.507], [-2.983, -1.722, 8.507], [-7.459, -9.474, 8.507], [-8.95, -6.89, 8.507], [-0.0, -1.722, 8.507], [-5.967, -12.057, 8.507], [-5.972, -10.332, 9.991], [-7.458, -7.751, 9.996], [-8.947, -5.164, 9.988], [-2.988, -10.34, 10.001], [-4.473, -7.755, 9.998], [-5.959, -5.168, 9.984], [-7.456, -2.582, 9.983], [-0.011, -10.336, 10.006], [-1.497, -7.751, 10.013], [-2.969, -5.168, 10.005], [-4.465, -2.588, 9.999], [1.483, -7.747, 10.003], [0.006, -5.168, 10.011], [-1.484, -2.583, 10.008], [-0.009, 0.007, 9.986], [-5.975, -8.619, 11.548], [-7.447, -6.015, 11.534], [-8.955, -3.425, 11.505], [-3.008, -8.626, 11.58], [-4.463, -6.032, 11.547], [-5.949, -3.455, 11.527], [-4.484, -11.21, 11.514], [-0.037, -8.606, 11.571], [-1.478, -6.026, 11.6], [-2.943, -3.448, 11.576], [-1.504, -11.224, 11.556], [1.5, -6.025, 11.546], [0.03, -3.43, 11.561], [-1.504, -0.847, 11.559], [-7.483, -11.184, 11.515], [-4.492, -9.486, 11.563], [-5.965, -6.887, 11.518], [-7.446, -4.295, 11.499], [-1.532, -9.485, 11.562], [-2.982, -6.896, 11.556], [-4.444, -4.314, 11.52], [-5.964, -1.744, 11.537], [1.456, -9.462, 11.55], [-0.002, -6.89, 11.589], [-1.452, -4.303, 11.606], [-2.973, -1.734, 11.575], [-7.465, -9.469, 11.566], [-8.929, -6.873, 11.548], [0.003, -1.697, 11.524], [-5.983, -12.047, 11.517], [-5.983, -10.388, 12.941], [-7.426, -7.713, 12.947], [-8.908, -5.066, 12.901], [-3.055, -10.429, 12.962], [-4.525, -7.744, 12.936], [-5.946, -5.154, 12.903], [-7.47, -2.6, 12.888], [-0.093, -10.333, 12.9], [-1.564, -7.756, 13.009], [-2.968, -5.171, 12.968], [-4.447, -2.681, 12.958], [1.486, -7.77, 12.976], [0.125, -5.167, 12.988], [-1.375, -2.53, 12.978], [-0.03, 0.069, 12.905], [-11.868, -17.47, 15.069], [-7.024, -13.971, 15.069], [-9.792, -22.346, 15.219], [-5.554, -18.98, 15.108], [-12.526, -14.637, 15.177], [-4.521, -21.51, 15.1], [-10.786, -19.876, 15.107], [-6.321, -16.485, 15.144], [-9.979, -15.649, 15.22], [-4.813, -11.644, 15.074], [-7.656, -20.659, 15.197], [-3.342, -16.904, 15.074], [-4.151, -14.309, 15.324], [-9.734, -12.948, 15.397], [-2.404, -19.382, 15.357], [-8.676, -18.061, 15.375], [-4.676, -15.836, 17.611], [-10.654, -14.5, 17.626], [-3.115, -20.982, 17.589], [-9.109, -19.678, 17.615], [-5.43, -13.242, 17.589], [-8.326, -22.242, 17.598], [-3.924, -18.396, 17.564], [-9.963, -17.096, 17.631], [-2.402, -13.817, 17.581], [-8.234, -12.601, 17.651], [-0.797, -18.967, 17.628], [-6.82, -17.785, 17.576], [-7.672, -15.222, 17.584], [-3.183, -11.227, 17.631], [-6.065, -20.372, 17.613], [-1.719, -16.44, 17.602], [-3.676, -12.821, 19.983], [-6.66, -21.864, 19.983], [-2.185, -17.988, 19.983], [-8.152, -16.696, 19.983], [-2.93, -15.404, 19.983], [-8.897, -14.112, 19.983], [-1.439, -20.572, 19.983], [-7.406, -19.28, 19.983], [-5.914, -14.758, 19.983], [-11.881, -13.467, 19.983], [-4.422, -19.926, 19.983], [-10.389, -18.634, 19.983], [-11.135, -16.05, 19.983], [-6.66, -12.175, 19.983], [-9.643, -21.218, 19.983], [-5.168, -17.342, 19.983], [-11.632, -17.558, 22.338], [-7.157, -13.682, 22.338], [-10.14, -22.725, 22.338], [-5.665, -18.849, 22.338], [-12.378, -14.974, 22.338], [-4.92, -21.433, 22.338], [-10.886, -20.141, 22.338], [-6.411, -16.266, 22.338], [-9.395, -15.62, 22.338], [-4.92, -11.744, 22.338], [-7.903, -20.787, 22.338], [-3.428, -16.912, 22.338], [-4.174, -14.328, 22.338], [-10.14, -13.036, 22.338], [-2.682, -19.495, 22.338], [-8.649, -18.203, 22.338]]}, "structure_relaxed_by_DFT": {"cell_angstrom": [[-10.442, -2.584, 0.0], [2.983, -10.335, 0.0], [0.0, 0.0, 27.838]], "elements": ["B", "B", "B", "B", "B", "B", "B", "B", "B", "B", "B", "B", "B", "B", "B", "B", "B", "B", "B", "B", "B", "B", "B", "B", "B", "B", "B", "B", "B", "B", "V", "V", "V", "V", "V", "V", "V", "V", "V", "V", "V", "V", "V", "V", "V", "B", "B", "B", "B", "B", "B", "B", "B", "B", "B", "B", "B", "B", "B", "B", "B", "B", "B", "B", "B", "B", "B", "B", "B", "B", "B", "B", "B", "B", "B", "V", "V", "V", "V", "V", "V", "V", "V", "V", "V", "V", "V", "V", "V", "V", "B", "B", "B", "B", "B", "B", "B", "B", "B", "B", "B", "B", "B", "B", "B", "B", "B", "B", "B", "B", "B", "B", "B", "B", "B", "B", "B", "B", "B", "B", "V", "V", "V", "V", "V", "V", "V", "V", "V", "V", "V", "V", "V", "V", "V", "Al", "Al", "Al", "Al", "Al", "Al", "Al", "Al", "Al", "Al", "Al", "Al", "Sc", "Sc", "Sc", "Sc", "Al", "Al", "Al", "Al", "Al", "Al", "Al", "Al", "Al", "Al", "Al", "Al", "Sc", "Sc", "Sc", "Sc", "Al", "Al", "Al", "Al", "Al", "Al", "Al", "Al", "Al", "Al", "Al", "Al", "Sc", "Sc", "Sc", "Sc", "Al", "Al", "Al", "Al", "Al", "Al", "Al", "Al", "Al", "Al", "Al", "Al", "Sc", "Sc", "Sc", "Sc"], "positions_angstrom": [[-5.967, -8.612, 5.5], [-7.458, -6.028, 5.5], [-8.95, -3.444, 5.5], [-2.983, -8.612, 5.5], [-4.475, -6.028, 5.5], [-5.967, -3.444, 5.5], [-4.475, -11.196, 5.5], [0.0, -8.612, 5.5], [-1.492, -6.028, 5.5], [-2.983, -3.444, 5.5], [-1.492, -11.196, 5.5], [1.492, -6.028, 5.5], [0.0, -3.444, 5.5], [-1.492, -0.861, 5.5], [-7.458, -11.196, 5.5], [-4.475, -9.473, 5.5], [-5.967, -6.889, 5.5], [-7.458, -4.306, 5.5], [-1.492, -9.473, 5.5], [-2.983, -6.889, 5.5], [-4.475, -4.306, 5.5], [-5.967, -1.722, 5.5], [1.492, -9.473, 5.5], [0.0, -6.889, 5.5], [-1.492, -4.306, 5.5], [-2.983, -1.722, 5.5], [-7.458, -9.473, 5.5], [-8.95, -6.889, 5.5], [0.0, -1.722, 5.5], [-5.967, -12.057, 5.5], [-5.967, -10.335, 7.028], [-7.459, -7.751, 7.028], [-8.95, -5.167, 7.028], [-2.984, -10.335, 7.028], [-4.475, -7.751, 7.028], [-5.967, -5.167, 7.028], [-7.459, -2.584, 7.028], [-0.0, -10.335, 7.028], [-1.492, -7.751, 7.028], [-2.984, -5.167, 7.028], [-4.475, -2.584, 7.028], [1.492, -7.751, 7.028], [-0.0, -5.167, 7.028], [-1.492, -2.584, 7.028], [2.983, -10.335, 7.028], [-5.967, -8.612, 8.507], [-7.459, -6.029, 8.507], [-8.95, -3.445, 8.507], [-2.983, -8.612, 8.507], [-4.475, -6.029, 8.507], [-5.967, -3.445, 8.507], [-4.475, -11.196, 8.507], [0.0, -8.612, 8.507], [-1.492, -6.029, 8.507], [-2.983, -3.445, 8.507], [-1.492, -11.196, 8.507], [1.492, -6.029, 8.507], [0.0, -3.445, 8.507], [-1.492, -0.861, 8.507], [-7.459, -11.196, 8.507], [-4.475, -9.474, 8.507], [-5.967, -6.89, 8.507], [-7.459, -4.306, 8.507], [-1.492, -9.474, 8.507], [-2.983, -6.89, 8.507], [-4.475, -4.306, 8.507], [-5.967, -1.722, 8.507], [1.492, -9.474, 8.507], [0.0, -6.89, 8.507], [-1.492, -4.306, 8.507], [-2.983, -1.722, 8.507], [-7.459, -9.474, 8.507], [-8.95, -6.89, 8.507], [0.0, -1.722, 8.507], [-5.967, -12.057, 8.507], [-5.976, -10.334, 9.999], [-7.462, -7.751, 10.003], [-8.948, -5.163, 9.995], [-2.99, -10.34, 10.01], [-4.477, -7.754, 10.004], [-5.96, -5.166, 9.992], [-7.459, -2.582, 9.993], [-0.018, -10.337, 10.016], [-1.501, -7.752, 10.02], [-2.968, -5.166, 10.014], [-4.464, -2.589, 10.009], [1.48, -7.746, 10.01], [0.005, -5.167, 10.018], [-1.487, -2.584, 10.018], [-0.012, 0.008, 9.997], [-5.979, -8.62, 11.542], [-7.45, -6.022, 11.528], [-8.963, -3.429, 11.504], [-3.008, -8.624, 11.573], [-4.466, -6.032, 11.538], [-5.954, -3.452, 11.525], [-4.488, -11.211, 11.512], [-0.038, -8.601, 11.56], [-1.482, -6.026, 11.588], [-2.95, -3.446, 11.576], [-1.51, -11.218, 11.568], [1.493, -6.028, 11.545], [0.025, -3.434, 11.554], [-1.509, -0.852, 11.562], [-7.486, -11.183, 11.512], [-4.496, -9.484, 11.548], [-5.969, -6.89, 11.511], [-7.447, -4.298, 11.5], [-1.533, -9.48, 11.563], [-2.984, -6.895, 11.545], [-4.45, -4.314, 11.521], [-5.965, -1.741, 11.545], [1.455, -9.462, 11.538], [-0.007, -6.892, 11.583], [-1.461, -4.303, 11.597], [-2.98, -1.732, 11.585], [-7.473, -9.469, 11.558], [-8.936, -6.878, 11.544], [-0.001, -1.703, 11.53], [-5.985, -12.049, 11.515], [-5.981, -10.379, 12.921], [-7.435, -7.725, 12.93], [-8.905, -5.083, 12.886], [-3.07, -10.403, 12.947], [-4.528, -7.745, 12.918], [-5.954, -5.162, 12.886], [-7.485, -2.603, 12.889], [-0.084, -10.305, 12.905], [-1.565, -7.748, 13.001], [-2.968, -5.182, 12.949], [-4.452, -2.677, 12.957], [1.479, -7.776, 12.962], [0.101, -5.163, 12.972], [-1.387, -2.553, 12.976], [-0.043, 0.067, 12.889], [-11.866, -17.509, 15.046], [-6.897, -13.89, 15.063], [-9.743, -22.39, 15.196], [-5.575, -18.959, 15.081], [-12.542, -14.69, 15.181], [-4.518, -21.486, 15.069], [-10.764, -19.935, 15.082], [-6.377, -16.478, 15.117], [-10.012, -15.687, 15.194], [-4.829, -11.658, 15.072], [-7.656, -20.692, 15.183], [-3.398, -16.929, 15.065], [-4.127, -14.329, 15.295], [-9.652, -12.983, 15.361], [-2.395, -19.389, 15.332], [-8.695, -18.084, 15.345], [-4.677, -15.847, 17.592], [-10.651, -14.498, 17.606], [-3.082, -20.988, 17.58], [-9.097, -19.671, 17.624], [-5.409, -13.258, 17.579], [-8.296, -22.242, 17.571], [-3.9, -18.399, 17.565], [-9.974, -17.1, 17.615], [-2.398, -13.828, 17.566], [-8.188, -12.598, 17.626], [-0.763, -18.965, 17.601], [-6.813, -17.791, 17.555], [-7.7, -15.24, 17.522], [-3.172, -11.228, 17.597], [-6.048, -20.384, 17.564], [-1.724, -16.458, 17.551], [-3.661, -12.82, 19.952], [-6.644, -21.863, 19.952], [-2.169, -17.988, 19.952], [-8.136, -16.696, 19.952], [-2.915, -15.404, 19.952], [-8.882, -14.112, 19.952], [-1.423, -20.571, 19.952], [-7.39, -19.279, 19.952], [-5.898, -14.758, 19.952], [-11.865, -13.466, 19.952], [-4.407, -19.925, 19.952], [-10.374, -18.633, 19.952], [-11.119, -16.05, 19.952], [-6.644, -12.174, 19.952], [-9.628, -21.217, 19.952], [-5.153, -17.342, 19.952], [-11.617, -17.557, 22.307], [-7.142, -13.681, 22.307], [-10.125, -22.724, 22.307], [-5.65, -18.849, 22.307], [-12.362, -14.973, 22.307], [-4.904, -21.432, 22.307], [-10.871, -20.141, 22.307], [-6.396, -16.265, 22.307], [-9.379, -15.619, 22.307], [-4.904, -11.744, 22.307], [-7.887, -20.786, 22.307], [-3.412, -16.911, 22.307], [-4.158, -14.327, 22.307], [-10.125, -13.035, 22.307], [-2.666, -19.495, 22.307], [-8.633, -18.203, 22.307]]}, "work_of_adhesion_is_capped": "The calculated work to part is larger than the metal's own work of cohesion, so the work of adhesion is the latter. The work to part is the interface's, and a margin of under about 0.1 J/m² doesn't settle which would break first.", "run_times": ["search of a film's placings with PET-MAD (199 atoms): 104 s on 16 vCPUs (Intel Xeon).", "r²SCAN+rVV10 relaxation of a slab, 5 runs (64 to 199 atoms): 54 to 443 s each on 16 vCPUs (Intel Xeon)."]}